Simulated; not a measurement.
{"formula": "Ba2RhIr3Sb4", "space_group": "P-4m2", "property": "relaxed structure and formation energy", "method": {"name": "r²SCAN", "program": "our DFT code", "known_error": "On compounds other than oxides and halides in our tests, it missed measured formation enthalpies by 0.06 eV per atom and volumes by 1.6% on average. Its competing phases and elements may have used any of our builds. Put on one zero, their energies agreed within 0.13 meV per atom in nine of ten, but about one magnetic run in fifty ended in another state."}, "notes": ["A learned potential took the relaxation's first steps, and DFT finished it. No distortion of lower symmetry was looked for, except any that an order of spins or orbitals brings, so the crystal may be unstable against one.", "The values with spin–orbit coupling rest on a further run, with no atom moved and the spins started along c. All the others leave it out. In our tests on six compounds, our DFT code and VASP differed by 0.01 eV per atom on average in the coupling's effect on the formation energy.", "The hull is built from a list of measured and predicted phases of these elements, in the same method. Most of those were relaxed by a learned potential and then loosely by DFT, which in a few left the potential's cell as it was.", "In our tests the cohesive energies of 22 transition metals missed by 0.4 eV per atom on average, and a compound carries its elements' errors in proportion.", "The states at the Fermi level are averaged over about 0.1 eV.", "A label such as Ir1 counts that element's sites, in the structure's order.", "The formation energy is relative to bcc Ba, fcc Rh, fcc Ir and rhombohedral Sb.", "Our list of phases has no other structure of this formula, so none was compared.", "The magnetic orders were compared without spin–orbit coupling, which is strong on Rh, and can change which is lowest."], "caution": "Some of these results are doubtful; see the notes after them.", "structure": {"cell": {"a": 4.679, "c": 10.577}, "sites": [["Ba", "2g", 0, 0.5, 0.2505], ["Rh", "1a", 0, 0, 0], ["Ir", "1b", 0.5, 0.5, 0], ["Ir", "2g", 0, 0.5, 0.6192], ["Sb", "1c", 0.5, 0.5, 0.5], ["Sb", "1d", 0, 0, 0.5], ["Sb", "2g", 0, 0.5, 0.8738]], "relaxed_in": "r²SCAN", "before_relaxation": {"source": "a calculated one from the Alexandria database", "space_group": "P-4m2", "cell": {"a": 4.699, "c": 10.702}, "sites": [["Ba", "2g", 0, 0.5, 0.2506], ["Rh", "1a", 0, 0, 0], ["Ir", "1b", 0.5, 0.5, 0], ["Ir", "2g", 0, 0.5, 0.6208], ["Sb", "1c", 0.5, 0.5, 0.5], ["Sb", "1d", 0, 0, 0.5], ["Sb", "2g", 0, 0.5, 0.8741]]}}, "values": {"formation_energy_eV_per_atom": -0.645, "energy_above_hull_meV_per_atom": 32, "cohesive_energy_eV_per_atom": 4.75, "band_gap_eV": 0.0, "states_at_fermi_level_per_eV_per_atom": 0.48, "unenhanced_sommerfeld_coefficient_mJ_per_K2_per_mol_of_atoms": 1.12, "density_g_per_cm3": 10.33, "volume_Å3_per_atom": 23.16, "magnetic_order": "ferromagnetic", "kind_of_order_is_decided_in_this_method": false, "net_moment_μB_per_formula_unit": 0.7, "formation_energy_with_spin_orbit_eV_per_atom": -0.632, "band_gap_with_spin_orbit_eV": 0.0, "states_at_fermi_level_with_spin_orbit_per_eV_per_atom": 0.51, "dimensions_of_bonding": 3, "is_polar": false, "nearest_neighbours_Å": {"Ir–Sb": 2.66, "Rh–Sb": 2.69, "Ba–Sb": 3.53}, "neighbours": {"Ba": "8 Sb (4 at 3.53 and 4 at 3.56 Å), 2 Rh at 3.53 Å and 6 Ir (2 at 3.53 and 4 at 3.58 Å) [1 more Sb at 3.98 Å]", "Rh": "4 Sb at 2.69 Å, 4 Ir at 3.31 Å and 4 Ba at 3.53 Å", "Ir1": "4 Sb at 2.69 Å, 4 Rh at 3.31 Å and 4 Ba at 3.53 Å", "Ir2": "5 Sb (4 at 2.66 and 1 at 2.69 Å) and 4 Ba at 3.58 Å", "Sb1 and Sb2": "4 Ir at 2.66 Å, 4 Sb at 3.31 Å and 4 Ba at 3.53 Å", "Sb3": "3 Ir at 2.69 Å, 2 Rh at 2.69 Å and 4 Ba at 3.56 Å [1 more Ba at 3.98 Å]"}, "lowest_mixture_of_other_formulas": [{"formula": "Ba5Sb4", "space_group": "Cmce", "share_of_atoms": 0.27, "formation_energy_eV_per_atom": -1.313, "structure_is_from": "the Materials Project"}, {"formula": "IrSb2", "space_group": "P2_1/c", "share_of_atoms": 0.27, "formation_energy_eV_per_atom": -0.434, "structure_is_from": "the Materials Project"}, {"formula": "BaRh2Sb2", "space_group": "C2/c", "share_of_atoms": 0.25, "formation_energy_eV_per_atom": -0.821, "structure_is_from": "our own calculations"}, {"formula": "Ir", "share_of_atoms": 0.21}], "energy_above_that_mixture_meV_per_atom": 32}, "notes_on_the_results": {"notes": ["The magnetic order is undecided, since the lowest states are too close to rank with confidence. DFT often gives a metal weak moments that the real one lacks, so this one's may not be real."]}, "run_times": {"relaxation_and_ground_state": ["The learned potential PET-MAD, first guess at the structure, which DFT may not use (10 atoms): 17 s on 4 vCPUs (Intel Xeon).", "Our DFT code, r²SCAN single point, 6 runs (10 atoms): from 11 s (144 k-points, light settings) to 26 s (144 k-points, spin-polarised, light settings) on 4 vCPUs (AMD EPYC), summing to 1.9 min.", "Our DFT code, r²SCAN single point, 11 runs (spin-polarised): from 18 s (10 atoms, 384 k-points) to 81 s (40 atoms, 128 k-points) on 16 vCPUs (AMD EPYC), summing to 6.2 min.", "Our DFT code, r²SCAN relaxation, 4 runs (10 atoms): from 14 s (192 k-points, 5 steps) to 33 s (384 k-points, spin-polarised, 5 steps) on 16 vCPUs (AMD EPYC), summing to 82 s.", "Our DFT code, r²SCAN single point (10 atoms, 144 k-points, spin-polarised, light settings): 2.1 min on 4 vCPUs (AMD EPYC).", "Our DFT code, r²SCAN single point, 2 runs (20 atoms, 72 k-points, spin-polarised, light settings): 77 s to 3.0 min each on 16 vCPUs (AMD EPYC).", "Our DFT code, r²SCAN single point with band energies (10 atoms, 512 k-points, bands at 121 k-points, spin-polarised): 41 s on 16 vCPUs (AMD EPYC).", "Our DFT code, r²SCAN single point with density of states (10 atoms, 72 k-points, 576-point k-mesh for the density of states, spin-polarised): 19 s on 16 vCPUs (AMD EPYC).", "Our DFT code, r²SCAN+SOC single point with density of states (10 atoms, 72 k-points, 576-point k-mesh for the density of states): 46 s on 16 vCPUs (AMD EPYC).", "Together these used 3.9 vCPU-hours."]}}